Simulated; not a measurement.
{"material": "amorphous Al₈₅Sc₁₅ oxynitride with 50% N", "nominal_atomic_percent": {"Al": 38.64, "N": 27.27, "O": 27.27, "Sc": 6.82}, "how_its_cells_were_made": "The learned potential PET-MAD-S 1.6 cooled 6 melts of about 99 atoms (starting temperature 3500 to 3900 K) at 76 to 87 K/ps, with its pressure corrected to DFT's, to 45% of their starting temperature, and then to 300 K in a few ps. VASP, in r²SCAN+rVV10 without spin, then relaxed each glass's atoms and volume at 0 K. Springs kept the hot anions from pairing. So fast a quench leaves more disorder than a real glass has, and the composition may really crystallise or unmix.", "cell": "Number 3 of 6. One cell's values scatter about the glass's.", "atoms_in_the_cell": {"Al": 39, "N": 27, "O": 27, "Sc": 6}, "structure": {"method": "A learned potential's quench, last relaxed in r²SCAN+rVV10 by our DFT code.", "cubic_cell_side_angstrom": 10.412, "positions_angstrom": {"Al": [[6.89, 6.03, 5.01], [1.63, 4.7, 5.34], [1.09, 2.95, 0.76], [6.56, 3.34, 6.45], [8.61, 8.06, 2.47], [5.84, 3.36, 1.42], [9.77, 7.02, 5.4], [0.05, 5.79, 0.88], [6.41, 8.12, 0.4], [5.37, 8.22, 3.48], [7.38, 8.48, 7.98], [4.81, 3.97, 4.06], [9.21, 3.46, 8.87], [0.87, 2.74, 6.93], [2.98, 1.86, 2.97], [2.96, 4.28, 8.67], [8.61, 3.4, 1.16], [5.09, 0.39, 7.73], [4.14, 5.29, 6.23], [3.24, 5.62, 2.85], [7.7, 9.17, 5.13], [0.18, 9.76, 4.28], [3.84, 2.07, 10.26], [8.11, 1.82, 3.74], [6.68, 2.51, 9.31], [2.06, 7.09, 10.3], [0.3, 2.6, 3.57], [9.6, 8.5, 10.04], [3.89, 9.98, 0.23], [8.69, 5.11, 3.33], [6.22, 5.89, 1.77], [0.08, 0.11, 1.88], [2.43, 8.21, 2.18], [9.22, 4.04, 5.89], [2.38, 0.39, 5.87], [5.28, 0.77, 4.95], [5.42, 0.6, 2.13], [10.13, 9.15, 7.14], [5.32, 7.78, 6.69]], "N": [[3.24, 4.78, 4.59], [9.1, 3.4, 2.9], [7.36, 3.7, 8.14], [5.74, 4.67, 5.52], [6.81, 1.79, 2.1], [0.23, 7.01, 9.95], [1.04, 6.38, 5.56], [3.76, 1.08, 1.41], [4.78, 4.65, 2.29], [8.69, 5.61, 5.12], [6.72, 7.78, 2.18], [6.31, 7.86, 5.09], [8.35, 9.6, 6.82], [9.85, 0.89, 3.48], [3.63, 7.46, 3.33], [7.78, 8.61, 9.7], [8.02, 2.68, 5.52], [3.74, 7.01, 6.63], [9.19, 8.45, 4.24], [9.22, 9.4, 1.25], [5.22, 3.16, 10.11], [10.1, 4.08, 0.17], [1.08, 9.45, 5.89], [1.72, 3.08, 2.44], [9.97, 1.95, 8.01], [2.85, 8.58, 0.44], [0.42, 3.34, 5.26]], "O": [[1.85, 6.28, 1.64], [9.72, 7.44, 7.18], [4.1, 10.36, 6.11], [8.25, 2.24, 10.23], [4.6, 2.18, 3.95], [0.08, 9.56, 8.83], [9.83, 4.56, 7.57], [5.71, 1.72, 6.59], [5.02, 9.99, 3.5], [7.21, 4.51, 0.94], [6.69, 0.85, 8.76], [3.89, 0.59, 9.14], [2.35, 2.94, 9.76], [7.09, 0.39, 4.68], [1.18, 9.3, 2.78], [2.05, 1.46, 7.22], [4.48, 4.53, 7.86], [2.43, 5.8, 9.22], [5.67, 9.81, 0.65], [5.69, 9.15, 7.74], [5.7, 6.53, 0.08], [6.99, 5.49, 3.31], [6.62, 6.82, 7.62], [9.37, 6.36, 2.18], [2.2, 1.01, 4.27], [1.96, 4.21, 7.19], [0.64, 1.19, 0.55]], "Sc": [[2.5, 7.73, 5.29], [0.66, 6.08, 7.88], [1.01, 0.87, 8.96], [7.7, 0.22, 0.25], [6.08, 5.29, 8.9], [8.11, 1.22, 7.03]]}}, "density": {"method": "The volume that VASP's r²SCAN+rVV10 gave after the learned potential's quench.", "known_error": "It was 4% from the measured density (root mean square) in 45 oxide glasses and dense films.", "g_per_cm3": 3.14}, "thermal_conductivity": {"method": "Calculated by the harmonic theory of Allen and Feldman, in r²SCAN+rVV10 without spin, by our plane-wave PAW DFT code. That relaxed the cell's atoms again at its volume, to 0.003 eV/Å, and found its force constants by perturbation theory, at 500 eV and Γ. They were interpolated to 4×4×4 wavevectors, with the long-ranged forces of the Born charges. A mode's diffusivity sums its couplings to the others by the heat flux, and we gave that sum's delta function a Gaussian's standard deviation of 1.6 meV, which is four spacings of the lower half of the modes. The modes have Bose–Einstein statistics, and the structure is frozen at every temperature. Anharmonicity, the long free paths of sound waves, any electrons' heat and a film's interfaces are left out.", "known_error": "It usually reads low, and it failed its check on films. For about 55 bulk oxide glasses at room temperature, it gave a median 0.8 of the measured value, and 0.65 to 1.1 for eight in ten. About a quarter of those were measured as diffusivities, which we multiplied by our own heat capacities. For 19 oxide and nitride films the median was 0.8 too, but that range was 0.5 to 1.6, and it predicted the changes between one laboratory's films no better than assuming none. In–Zn and In–Ga–Zn oxides read 0.45 to 0.75, and no oxide of Hf or Zr could be checked. Other temperatures are nearly unchecked, and the cold values can be much lower still, as Si₃N₄'s was at 100 K.", "cautions": ["Some of these results are doubtful; see the notes after them."], "at_300_k_w_per_m_k": 1.42, "along_x_y_and_z_at_300_k_w_per_m_k": [1.31, 1.49, 1.47], "by_temperature_w_per_m_k": {"100 K": 0.546, "150 K": 0.87, "200 K": 1.11, "250 K": 1.29, "300 K": 1.42, "400 K": 1.59, "500 K": 1.68, "600 K": 1.74}, "notes_on_the_results": {"cautions": ["In this cell, halving or doubling the Gaussian changes the value at 100 K by 11%."]}}, "dielectric_response": {"method": "Perturbation theory in r²SCAN+rVV10 by our DFT code, on a shifted 2×2×2 mesh, with the ions' part from the harmonic modes at Γ. One soft mode can dominate that part in a cell.", "known_error": "These weren't themselves checked against measurements. In 356 oxide cells both constants were a median 2% above those of a method in VASP, whose static constant erred by about 25% against measured oxides. That one was 1.6 to 1.8 times too high for five of nine films with much La or Zr, and only 0.4 to 0.6 of the four highest measured constants, those of Nb₂O₅, SrTa₂O₆, LaLuO₃ and a bismuth borate.", "electronic_dielectric_constant": 3.81, "static_dielectric_constant": 10.5, "mean_born_charges_e": {"Al": 2.63, "N": -2.41, "O": -2.13, "Sc": 3.37}}, "run_times": ["r²SCAN+rVV10 relaxation, perturbation theory with a field and Allen–Feldman sums in our DFT code (99 atoms): 343 s on 16 vCPUs (AMD EPYC)."]}